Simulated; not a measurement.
{"formula": "TlGd(PO4)2", "space_group": "I-4m2", "property": "orbital make-up of the electronic states", "method": {"name": "r²SCAN, with Löwdin's projections of the states", "program": "our DFT code", "known_error": "In our tests on 61 crystals, our DFT code and VASP agreed within 0.05 eV on a centre and 1 point on a share nine times in ten, but another choice of orbitals often changes a share by 10 to 60% of itself, and typically moves a centre by 0.1 eV, or by 0.3 for an early metal's d and 0.7 for a metal's p."}, "notes": ["Our DFT code projects the states on free atoms' orbitals, made orthogonal by Löwdin's method, and our own script averages over energy, so counts and shares are approximate.", "A shell's centre is the mean energy of the middle 80% of its filled states, over all its element's atoms, and its marks are the means around their 10% and 90% points. Its count includes its share of the bonds, so a formally empty shell has one too.", "What a shell has below the lowest energy that is counted, as in the 2s bands of N, O and F, is left out, so its count can be short.", "r²SCAN puts Gd's filled 4f states about 3 eV too high, and its empty ones too low.", "Energies are from the valence-band top, and states are counted down to −12 eV, or −17 for Tl 6s. A shell may have gaps between its marks, so its centre is a mean and needn't be a level. Weight in a distant band can pull a mark far out, and the centre too.", "The shares of the highest filled and the lowest empty state are means over any states that are degenerate with them. Those within 0.3 eV can differ, since a flatter band nearby can outweigh that state.", "The rest of the states lies in shells that aren't named, such as most elements' outer s, or in no orbital, as between the atoms. Most metals' empty p shells aren't projected on, so their neighbours' counts and shares take in part of that weight.", "The d shell of Gd is wide enough to take in part of the neighbours' states, so its weight in the filled states can be too high.", "These states are calculated without spin–orbit coupling, which would split Gd 4f and Tl 6p.", "The remaining notes are on the crystal's structure and ground state.", "The gap in r²SCAN is typically 20 to 30% too narrow, by our tests.", "r²SCAN can choose the wrong magnetic order, or give one to a crystal that really has none."], "caution": "The crystal's structure or ground state is in some doubt; see the notes after the results.", "structure": {"cell": {"a": 6.972, "c": 6.039}, "sites": [["Tl", "2a", 0, 0, 0], ["Gd", "2c", 0, 0.5, 0.25], ["P", "2b", 0, 0, 0.5], ["P", "2d", 0, 0.5, 0.75], ["O", "8i", 0.1727, 0, 0.6607], ["O", "8i", 0.3274, 0, 0.0899]], "relaxed_in": "r²SCAN", "starting_structure": "a calculated one, made by putting other elements into a structure from the Materials Project or the Crystallography Open Database and relaxing it with the learned potential PET-OMat"}, "values": {"filled_shells": {"Tl 6s": {"electrons_per_atom": 0.7, "centre_eV": -5.99, "lower_mark_eV": -8.1, "upper_mark_eV": -2.8}, "Tl 6p": {"electrons_per_atom": 0.7, "centre_eV": -4.27, "lower_mark_eV": -7.0, "upper_mark_eV": -1.7}, "Gd 5d": {"electrons_per_atom": 1.1, "centre_eV": -3.29, "lower_mark_eV": -6.5, "upper_mark_eV": -0.8}, "Gd 4f": {"electrons_per_atom": 7.1, "centre_eV": -1.78, "lower_mark_eV": -2.2, "upper_mark_eV": -1.3}, "P 3p": {"electrons_per_atom": 1.0, "centre_eV": -4.81, "lower_mark_eV": -6.0, "upper_mark_eV": -2.8}, "O 2p": {"electrons_per_atom": 5.0, "centre_eV": -2.53, "lower_mark_eV": -6.1, "upper_mark_eV": -0.4}}, "shares_within_0.3_eV_of_the_valence_band_top_percent": {"O 2p": 96, "Gd 4f": 2, "Gd 5d": 1, "the rest": 1}, "shares_within_0.3_eV_of_the_conduction_band_bottom_percent": {"Tl 6s": 55, "O 2p": 24, "the rest": 20}, "shares_of_the_highest_filled_state_percent": {"O 2p": 99, "Gd 4f": 1, "the rest": 1}, "shares_of_the_lowest_empty_state_percent": {"Tl 6s": 55, "O 2p": 20, "the rest": 25}, "other_spins_edge_below_the_valence_band_top_eV": 0.01, "other_spins_edge_above_the_conduction_band_bottom_eV": 0.0, "top_and_bottom_have_opposite_spins": true}, "ground_state": {"method": "r²SCAN", "program": "our DFT code", "energy_above_hull_meV_per_atom": 26, "magnetic_order": "ferromagnetic", "kind_of_order_is_decided_in_this_method": false}, "notes_on_the_results": {"notes": ["The remaining notes are on the crystal's structure and ground state.", "The magnetic order is undecided, since the lowest states are too close to rank with confidence."]}, "run_times": {"this_property": ["Our DFT code, r²SCAN single point with density of states (12 atoms, 6×6×6 k-mesh, 12×12×12 k-mesh for the density of states, spin-polarised): 72 s on 16 vCPUs (Intel Xeon)."]}}